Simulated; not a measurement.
{"formula": "Ba2In", "space_group": "Pnma", "property": "dilute substitutional solute", "of": {"solute": "Al"}, "method": {"name": "r²SCAN supercell, relaxed in a fixed cell and corrected for its strain", "program": "dft", "known_error": "In pure non-magnetic metals, plain r²SCAN missed 22 measured heats of solution by 0.13 eV on average and up to 0.5, 32 changes of volume by 0.6 Å³ and up to 3.8, with transition metals' the worst, and 18 bindings with a vacancy by 0.07 eV and up to 0.2, and all three heats at saturation were 0.3 to 0.7 eV too high; no compound was checked; no magnet was checked in this functional."}, "notes": ["One atom of Al took the place of one of In or Ba in a ferromagnetic supercell of 48 atoms that repeats every 13.7 Å, and the atoms were relaxed in the fixed cell. Each of three unlike sites was calculated.", "An element's sites are numbered in the order in which the structure lists them."], "caution": "The crystal's structure or ground state is in some doubt; see the notes after the results.", "structure": {"cell": {"a": 8.243, "b": 5.926, "c": 10.975}, "sites": [["Ba", "4c", 0.0198, 0.25, 0.1899], ["Ba", "4c", 0.1729, 0.25, 0.5752], ["In", "4c", 0.2361, 0.25, 0.8955]], "relaxed_in": "r²SCAN", "starting_structure": "a calculated one from the Materials Project"}, "values": {"heat_of_solution_from_its_element_eV": null, "heat_of_solution_at_saturation_eV": null, "change_of_volume_Å3_per_solute_atom": null}, "ground_state": {"method": "r²SCAN", "program": "dft", "energy_above_hull_meV_per_atom": 10, "magnetic_order": "ferromagnetic", "kind_of_order_is_decided_in_this_method": false}, "notes_on_the_results": {"notes": ["With the Al on Ba2, a check fails. One In lies 8.3 Å away, about as far as the supercell reaches, yet its bond to one Ba, which is 6.9 Å from the defect, goes from 4.25 to 4.65 Å. So the distortion may be that of the defect and its copies together, and a lone one's may differ. So the numbers below are only as calculated, and none counts as a value.", "Its heat of solution on In is −0.05 eV, counted from fcc Al (space group Fm-3m), so dissolving it gives off heat. That is for the growth of the host that favours the solute most, with a chemical potential, counted from the element at 0 K, of −1.00 eV for In, in equilibrium with solid BaIn from the Materials Project and solid Ba₂₈In₁₁ (structure by analogy). The heat would be 0.59 eV on Ba2 and 0.72 eV on Ba1, in the growth that favours each. At saturation the heat on In is 0.38 eV, with chemical potentials, counted from the elements at 0 K, of −0.42 eV for Al and −1.00 eV for In, in equilibrium with solid BaIn from the Materials Project, solid Ba₂₈In₁₁ (structure by analogy) and solid Ba₅InAl₅ from OQMD. That heat depends on how stable solid Ba₂₈In₁₁ and solid Ba₅InAl₅ really are, for which only a predicted structure was used. The higher the heat at saturation, the less dissolves.", "With the Al on In, relaxing moves the nearest atoms: 9 Ba by 0.02 Å inwards on average. The Al ends 0.04 Å off the site, and as nearest neighbours has 9 Ba at 3.52 to 4.25 Å. By the cell's stress and the host's bulk modulus, each atom of Al would shrink the crystal by 4.8 Å³, or 11% of a mean atom's volume. The Al has next to no moment. It changes the crystal's net moment by −0.73 μB.", "On Ba1 the Al would change the volume by −26.7 Å³, ends 0.93 Å off the site, and has 3 In at 2.91 to 3.31 Å.", "No site between the atoms was calculated. Each cell was relaxed again after the Al had been pushed 0.3 Å off its place, so that no symmetry could hold it. That gained no more than 0.02 eV. A lower form may still have been missed. Zero-point motion and the entropy of vibrations are left out.", "The remaining notes are on the crystal's structure and ground state.", "Learned potentials relaxed some other structures of this formula and put them higher, and DFT didn't calculate them, so one may still be lower.", "The magnetic order is undecided, since the lowest states are too close to rank with confidence. DFT often gives a metal weak moments that the real one lacks, so this one's may not be real."]}, "run_times": {"this_property": ["Choice of a supercell: 2 s on 16 vCPUs (Intel Xeon).", "r²SCAN single point, 12 runs: from 66 s (12 atoms, 288 k-points, spin-polarised) to 43 min (48 atoms, 72 k-points, spin-polarised) on 16 vCPUs, summing to 2.5 h.", "r²SCAN relaxation in a fixed cell, 13 runs (48 atoms, 2×2×2 k-mesh, spin-polarised): from 2.8 min to 13 min (both of those: 5 steps) on 16 vCPUs, summing to 88 min.", "Together these used 63 vCPU-hours.", "Its runs, timed or not, include those on the perfect crystal, but not any shared ones behind its elements' energies and its competing phases."]}}